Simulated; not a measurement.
{"formula": "La2YGaN", "space_group": "P4/mmm", "property": "optical response and colour of a metal", "method": {"name": "r²SCAN", "program": "dft", "known_error": "In our tests on 21 metals, its reflectance near 633 nm missed the measured one by 4 percentage points in the median, but by 19 to 28 in copper, TiN and AuAl₂, and in an earlier test by 38 in VN."}, "notes": ["The spectrum is that of independent particles, without local fields or spin–orbit coupling. The free electrons' damping isn't calculated, but taken as 0.1 eV. The transitions between bands are smeared by 0.1 eV, and their lifetimes, which would smooth peaks and dips, are left out.", "A reflectance is a flat surface's at normal incidence, and the colour is that of its mirror reflection in daylight. They and ε are means over polarisations. The film is free-standing and has that mean ε, and the sunlight is AM1.5G. The sphere is far smaller than the wavelength, and a value for a range is a mean over photon energy.", "r²SCAN misplaces the f levels of La, so the transitions from or to them are unreliable.", "The lowest plasmon is taken as the first energy at which ε₁ rises through zero with an ε₂ under 2, or under 5 if that zero is sharp. The strongest peak of energy loss can lie far higher. Over 8 eV ε₁ often grazes zero, so the plasmon can be many eV wide, and another zero could have counted. Its energy hasn't been tested against measurement."], "values": {"unscreened_plasma_energy_of_free_electrons_eV": 3.16, "polarisation_of_plasmon_and_onset": "none, as they are those of the mean ε", "lowest_plasmon_eV": 11.43, "interband_onset_eV": null, "reflectance_percent": {"450 nm": 46, "550 nm": 53, "633 nm": 54, "650 nm": 55}, "permittivity_at_633_nm": {"ε1": -2.4, "ε2": 18}, "interband_ε2": {"0.5 eV": 4.6, "0.75 eV": 11, "1 eV": 23, "1.25 eV": 27, "1.5 eV": 37, "2 eV": 17, "3 eV": 10, "5 eV": 8.9}, "plasmonic_quality_−ε1/ε2_at_633_nm": 0.13, "colour_CIELAB": {"L*": 78, "a*": 0, "b*": 6, "C*": 6}, "sunlight_absorbed_by_an_opaque_piece_percent": 47, "daylight_through_a_10_nm_film_percent": 29, "width_of_hyperbolic_range_eV": 0.0, "absorption_of_a_small_sphere_in_water_um2_per_um3": {"400 to 700 nm": 20, "700 to 1350 nm": 4.0}, "mean_interband_ε2_from_800_to_2500_nm": 22}, "structure": {"cell": {"a": 5.065, "c": 4.783}, "sites": [["La", "2e", 0, 0.5, 0.5], ["Y", "1a", 0, 0, 0], ["Ga", "1c", 0.5, 0.5, 0], ["N", "1b", 0, 0, 0.5]], "relaxed_in": "r²SCAN", "starting_structure": "a calculated one from the Alexandria database"}, "ground_state": {"method": "r²SCAN", "program": "dft", "energy_above_hull_meV_per_atom": 108, "magnetic_order": "none"}, "notes_on_the_results": {"notes": ["The free electrons' plasma energy is 3.16 eV (3.2 across c and 3.1 along c). The mean ε₁ first rises through zero at 0.56 eV, but with an ε₂ of 11 that is too damped to count as a plasmon. The lowest zero that is sharp, or has little loss, is the plasmon at 11.43 eV. By axis, the lowest plasmons are: none under 8 eV (a zero at 0.55 eV is too damped) across c and 6.59 eV (a zero at 0.56 eV is too damped) along c.", "Up to 8 eV, the mean ε₂ of the transitions between bands has local peaks of 39 at 1.4 eV, 9.2 at 4.9 eV and 4.2 at 6.9 eV. It is already over 1 at 0.3 eV, the lowest energy that is looked at, so no onset is given. A clear window, in which it stays under 1 just above the plasmon, is looked for only where the plasmon lies under 5 eV.", "At 633 nm, depending on the polarisation, it reflects 56% across c and 51% along c, a contrast of 4 points by the unrounded values.", "The absorption of a small sphere of it in water has no strong, clear peak between 0.5 and 5 eV, but rises to 59 μm² per μm³ by 5 eV. The sphere's plasmon needs ε₁ near −3.5 and a small ε₂.", "From 3.57 eV to 4.22 eV, ε₁ is negative for one polarisation and positive for another, and that is the widest of several such stretches. But to count as hyperbolic it has to be larger in size than ε₂ in both, and no such range is 0.05 eV wide. Within that stretch it comes nearest at 3.84 eV, where ε is −1.2 + 7.1i across c and 1.9 + 6.5i along c."]}, "run_times": {"this_property": ["r²SCAN single point with independent-particle optics (5 atoms, 490 k-points, 245-point k-mesh for the optics, 91 bands, k·p interpolation between the k-points): 37 s on 4 vCPUs (AMD EPYC)."]}}